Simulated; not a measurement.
{"formula": "Co2GeF8", "space_group": "P-1", "property": "relaxed structure and formation energy", "method": {"name": "r²SCAN+U (U = 2.3 eV on Co)", "program": "dft", "known_error": "On oxides and halides with a U in our tests, it missed measured formation enthalpies by 0.03 eV per atom and volumes by 1% on average. Its competing phases and elements may have used any of our builds. Put on one zero, their energies agreed within 0.13 meV per atom in nine of ten, but about one magnetic run in fifty ended in another state."}, "notes": ["A learned potential took the relaxation's first steps, and DFT finished it. No distortion of lower symmetry was looked for, except any that an order of spins or orbitals brings, so the crystal may be unstable against one.", "The hull is built from a list of measured and predicted phases of these elements, in the same method. Most of those were relaxed by a learned potential and then loosely by DFT, which in a few left the potential's cell as it was.", "The energies of the metals with a U, and of O₂, F₂ and Cl₂, each have a shift that is fitted to measured formation enthalpies.", "In our tests on fluorides of Cr and Co, the method favoured the metal's higher valence by about 0.2 eV per metal atom, which bears on the energy above the hull.", "A label such as F1 counts that element's sites, in the structure's order.", "The crystal's structure is within 0.1 Å of space group C2/m.", "The formation energy is relative to Co's fitted energy, diamond Ge and F₂'s fitted energy.", "Our list of phases has no other structure of this formula, so none was compared.", "Its gap is called direct or indirect in the zone of the magnetic cell, which is twice as large as the crystal's primitive cell and folds its bands.", "In our tests on five chlorides and bromides, the gap in r²SCAN with a U was up to 1.5 eV too narrow. We have tested no fluoride, whose gap may be several eV too narrow.", "r²SCAN+U can choose the wrong magnetic order, or give one to a crystal that really has none.", "With a U, an order of the d orbitals can distort a crystal far more than it really does."], "caution": "Some of these results are doubtful; see the notes after them.", "values": {"formation_energy_eV_per_atom": -2.45, "energy_above_hull_meV_per_atom": 68, "band_gap_eV": 4.0, "gap_is_direct": true, "least_direct_gap_eV": 4.0, "density_g_per_cm3": 4.49, "volume_Å3_per_atom": 11.52, "magnetic_order": "antiferromagnetic", "kind_of_order_is_decided_in_this_method": true, "net_moment_μB_per_formula_unit": 0.0, "dimensions_of_bonding": 3, "is_polar": false, "nearest_neighbours_Å": {"Ge–F": 1.8, "Co–F": 2.0}, "neighbours": {"Co": "6 F at 2.00 to 2.18 Å [CoF₆ octahedron, angles 83 to 98°]", "Ge": "6 F (4 at 1.80 and 2 at 1.81 Å) [GeF₆ octahedron]", "F1": "1 Ge at 1.81 Å and 1 Co at 2.05 Å (Ge–F–Co 143°)", "F2": "1 Ge at 1.80 Å and 1 Co at 2.07 Å (Ge–F–Co 142°)", "F3": "3 Co (1 at 2.02, 1 at 2.09 and 1 at 2.18 Å)", "F4": "1 Ge at 1.80 Å and 1 Co at 2.00 Å (Ge–F–Co 142°)"}, "shortest_distances_of_other_pairs_Å": {"Co–Co": 3.05, "Co–Ge": 3.59}, "lowest_mixture_of_other_formulas": [{"formula": "CoGeF6", "space_group": "R-3", "share_of_atoms": 0.727, "formation_energy_eV_per_atom": -2.576, "structure_is_by_analogy": true}, {"formula": "CoF2", "space_group": "P4_2/mnm", "share_of_atoms": 0.273, "formation_energy_eV_per_atom": -2.363, "structure_is_from": "the Materials Project"}], "energy_above_that_mixture_meV_per_atom": 68}, "structure": {"cell": {"a": 4.255, "b": 5.566, "c": 5.596, "alpha": 73.04, "beta": 88.71, "gamma": 88.12}, "sites": [["Co", "2i", 0.2553, 0.3744, 0.3792], ["Ge", "1a", 0, 0, 0], ["F", "2i", 0.2205, 0.0938, 0.7097], ["F", "2i", 0.2275, 0.7107, 0.0979], ["F", "2i", 0.2562, 0.6003, 0.604], ["F", "2i", 0.2591, 0.1576, 0.1504]], "relaxed_in": "r²SCAN+U (U = 2.3 eV on Co)", "before_relaxation": {"source": "a calculated one from the Alexandria database", "space_group": "C2/m", "cell": {"a": 9.119, "b": 6.737, "c": 4.331, "beta": 90.67}, "sites": [["Co", "4i", 0.3784, 0, 0.7497], ["Ge", "2a", 0, 0, 0], ["F", "4i", 0.1575, 0, 0.7406], ["F", "4i", 0.3998, 0, 0.2617], ["F", "8j", 0.0952, 0.1932, 0.2222]]}}, "notes_on_the_results": {"notes": ["The crystal's relaxation began in space group C2/m with 11 atoms in the primitive cell, and didn't keep that symmetry.", "Through its 6 F, Co shares edges with 2 Co, and corners with 2 Co (Co–F–Co 170°) and 3 Ge. Through its 6 F, Ge shares corners with 6 Co.", "Occupations of the d shells' natural orbitals, out of 1 for each spin, with U = 2.3 eV on Co: Co, majority 1.00 × 3, 0.99 × 2 and minority 1.00 × 2, 0.09, 0.07, 0.03.", "The electrons with a U may settle in several states, and this is the lowest that a search found in this cell. The orbitals with a U have less symmetry than the starting structure, and the atoms were free to follow."]}, "run_times": {"relaxation_and_ground_state": ["The learned potential PET-OMat, first guess at the structure, which DFT may not use (11 atoms): 14 s on 4 vCPUs (AMD EPYC).", "r²SCAN+U single point (11 atoms, 72 k-points, spin-polarised): 29 s on 4 vCPUs (AMD EPYC).", "r²SCAN+U search for the lowest filling of the orbitals, 3 runs (spin-polarised, light settings): from 25 s (22 atoms, 12 k-points) to 2.4 min (11 atoms, 36 k-points) on 4 vCPUs (AMD EPYC), summing to 4.5 min.", "r²SCAN+U single point, 14 runs: from 10 s (11 atoms, 72 k-points, light settings) to 28 s (11 atoms, 72 k-points, spin-polarised, light settings) on 4 vCPUs (AMD EPYC), summing to 4.3 min.", "r²SCAN+U single point, 15 runs (22 atoms, spin-polarised): from 8 s (36 k-points, light settings) to 29 s (168 k-points) on 16 vCPUs (AMD EPYC), summing to 2.6 min.", "r²SCAN+U relaxation, 5 runs (11 atoms, spin-polarised): from 11 s (72 k-points, 7 steps) to 25 s (315 k-points, 2 steps) on 16 vCPUs (AMD EPYC), summing to 85 s.", "r²SCAN+U single point with band energies, 2 runs (22 atoms, 168 k-points, spin-polarised): 31 s (bands at 37 k-points) and 54 s (bands at 155 k-points) on 16 vCPUs (AMD EPYC).", "Together these used 2.1 vCPU-hours."]}}